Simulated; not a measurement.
{"formula": "MgInGa4", "space_group": "F-43m", "property": "orbital make-up of the electronic states", "method": {"name": "r²SCAN, with Löwdin's projections of the states", "program": "our DFT code", "known_error": "In our tests on 61 crystals, our DFT code and VASP agreed within 0.05 eV on a centre and 1 point on a share nine times in ten, but another choice of orbitals often changes a share by 10 to 60% of itself, and typically moves a centre by 0.1 eV, or by 0.3 for an early metal's d and 0.7 for a metal's p."}, "notes": ["Our DFT code projects the states on free atoms' orbitals, made orthogonal by Löwdin's method, and our own script averages over energy, so counts and shares are approximate.", "A shell's centre is the mean energy of the middle 80% of its filled states, over all its element's atoms, and its marks are the means around their 10% and 90% points. Its count includes its share of the bonds, so a formally empty shell has one too.", "Energies are from the Fermi level, and states are counted down to −17 eV. A shell may have gaps between its marks, so its centre is a mean and needn't be a level. Weight in a distant band can pull a mark far out, and the centre too.", "Densities of states are of both spins, and are converged to about 5%, except beside narrow peaks and in dips. Those at the Fermi level are averaged over about 0.1 eV, so beside a steep edge they take in its tail.", "The rest of the states lies in shells that aren't named, such as most elements' outer s, or in no orbital, as between the atoms. Most metals' empty p shells aren't projected on, so their neighbours' counts and shares take in part of that weight.", "These states are calculated without spin–orbit coupling, which would split In 5p."], "values": {"filled_shells": {"In 5s": {"electrons_per_atom": 1.4, "centre_eV": -4.12, "lower_mark_eV": -8.4, "upper_mark_eV": -0.8}, "In 5p": {"electrons_per_atom": 1.7, "centre_eV": -3.95, "lower_mark_eV": -9.4, "upper_mark_eV": -0.6}, "Ga 4s": {"electrons_per_atom": 1.2, "centre_eV": -5.57, "lower_mark_eV": -10.3, "upper_mark_eV": -1.1}, "Ga 4p": {"electrons_per_atom": 2.1, "centre_eV": -4.21, "lower_mark_eV": -9.0, "upper_mark_eV": -0.7}}, "states_at_the_fermi_level_per_eV_per_atom": 0.44, "mean_states_per_eV_per_atom_in_ranges_from_the_fermi_level": {"−1.5 to 0 eV": 0.37, "−0.3 to 0 eV": 0.41, "0 to 0.3 eV": 0.38, "0 to 1.5 eV": 0.39}, "shares_at_the_fermi_level_percent": {"Ga 4p": 51, "Ga 4s": 18, "In 5p": 14, "In 5s": 7, "the rest": 10}, "states_at_the_fermi_level_per_eV_per_atom_of_its_element": {"In 5s": 0.19, "In 5p": 0.35, "Ga 4s": 0.12, "Ga 4p": 0.34}}, "structure": {"cell": {"a": 7.793}, "sites": [["Mg", "4a", 0, 0, 0], ["In", "4c", 0.25, 0.25, 0.25], ["Ga", "16e", 0.6252, 0.6252, 0.6252]], "relaxed_in": "r²SCAN", "starting_structure": "a calculated one from the Alexandria database"}, "ground_state": {"method": "r²SCAN", "program": "our DFT code", "energy_above_hull_meV_per_atom": 144, "magnetic_order": "none"}, "notes_on_the_results": {"notes": ["Within 1.5 eV of the Fermi level the density of states, per eV and atom and averaged over about 0.1 eV, is highest (0.47) at the upper end of that range. Within 1.5 eV of the Fermi level it is lowest (0.33) at −0.50 eV."]}, "run_times": {"this_property": ["Our DFT code, r²SCAN single point with density of states (6 atoms, 8×8×8 k-mesh, 15×15×15 k-mesh for the density of states): 20 s on 4 vCPUs (Intel Xeon)."]}}